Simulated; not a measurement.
{"formula": "Sr6Ca2Mg", "space_group": "P4_2/mnm", "property": "relaxed structure and formation energy", "method": {"name": "r²SCAN", "program": "dft", "known_error": "On alloys and other crystals with few anions or none in our tests, it missed measured formation enthalpies by 0.05 eV per atom and volumes by 1.5% on average. Its competing phases and elements may have used any of our builds. Put on one zero, their energies agreed within 0.13 meV per atom in nine of ten, but about one magnetic run in fifty ended in another state."}, "notes": ["A learned potential took the relaxation's first steps, and DFT finished it. No distortion of lower symmetry was looked for, except any that an order of spins or orbitals brings, so the crystal may be unstable against one.", "The hull is built from a list of measured and predicted phases of these elements, in the same method. Most of those were relaxed by a learned potential and then loosely by DFT, which in a few left the potential's cell as it was.", "The states at the Fermi level are averaged over about 0.1 eV.", "A label such as Sr1 counts that element's sites, in the structure's order.", "The formation energy is relative to fcc Sr (ferromagnetic in r²SCAN, unlike the real metal; the moments lower that metal by about 8 meV per Sr atom), fcc Ca and hcp Mg.", "Our list of phases has no other structure of this formula, so none was compared."], "caution": "Some of these results are doubtful; see the notes after them.", "structure": {"cell": {"a": 12.012, "c": 6.114}, "sites": [["Sr", "4f", 0.3707, 0.3707, 0], ["Sr", "8i", 0.0232, 0.3188, 0], ["Ca", "4g", 0.3087, 0.6913, 0], ["Mg", "2a", 0, 0, 0]], "relaxed_in": "r²SCAN", "before_relaxation": {"source": "a calculated one from the Alexandria database", "space_group": "P4_2/mnm", "cell": {"a": 11.857, "c": 6.091}, "sites": [["Sr", "4f", 0.3706, 0.3706, 0], ["Sr", "8i", 0.0245, 0.3196, 0], ["Ca", "4g", 0.308, 0.692, 0], ["Mg", "2a", 0, 0, 0]]}}, "values": {"formation_energy_eV_per_atom": 0.028, "energy_above_hull_meV_per_atom": 55, "cohesive_energy_eV_per_atom": 1.82, "band_gap_eV": 0.0, "states_at_fermi_level_per_eV_per_atom": 1.16, "unenhanced_sommerfeld_coefficient_mJ_per_K2_per_mol_of_atoms": 2.74, "density_g_per_cm3": 2.37, "volume_Å3_per_atom": 49.0, "magnetic_order": "ferromagnetic", "kind_of_order_is_decided_in_this_method": false, "net_moment_μB_per_formula_unit": 0.34, "dimensions_of_bonding": 3, "is_polar": false, "nearest_neighbours_Å": {"Sr–Mg": 3.76, "Sr–Ca": 3.92}, "neighbours": {"Sr1": "2 Mg at 3.76 Å, 4 Ca (2 at 3.92 and 2 at 4.32 Å) and 7 Sr (2 at 4.22, 4 at 4.23 and 1 at 4.39 Å)", "Sr2": "1 Mg at 3.84 Å, 3 Ca (2 at 3.97 and 1 at 3.99 Å) and 8 Sr at 4.22 to 4.39 Å", "Ca": "10 Sr at 3.92 to 4.32 Å", "Mg": "8 Sr (4 at 3.76 and 4 at 3.84 Å) [cube]"}, "lowest_mixture_of_other_formulas": [{"formula": "Sr2Ca", "space_group": "P-3m1", "share_of_atoms": 0.5, "formation_energy_eV_per_atom": -0.01, "structure_is_from": "our own calculations"}, {"formula": "Sr", "share_of_atoms": 0.333}, {"formula": "CaMg2", "space_group": "P6_3/mmc", "share_of_atoms": 0.167, "formation_energy_eV_per_atom": -0.131, "structure_is_from": "the Materials Project"}], "energy_above_that_mixture_meV_per_atom": 55}, "notes_on_the_results": {"notes": ["The relaxed crystal is itself among the listed phases, one from Alexandria.", "The magnetic order is undecided, since no order with opposed spins was tried. DFT often gives a metal weak moments that the real one lacks, so this one's may not be real."]}, "run_times": {"relaxation_and_ground_state": ["The learned potential PET-MAD, first guess at the structure, which DFT may not use (18 atoms): 12 s on 4 vCPUs (AMD EPYC).", "r²SCAN single point, 4 runs (18 atoms): from 20 s (32 k-points, light settings) to 1.7 min (12 k-points, spin-polarised) on 4 vCPUs (AMD EPYC), summing to 4.0 min.", "r²SCAN relaxation, 3 runs (18 atoms): from 21 s (108 k-points, 4 steps) to 1.7 min (108 k-points, spin-polarised, 3 steps) on 16 vCPUs (AMD EPYC), summing to 3.4 min.", "r²SCAN single point with band energies (18 atoms, 108 k-points, bands at 47 k-points, spin-polarised): 91 s on 16 vCPUs (AMD EPYC).", "Together these used 96 vCPU-minutes."]}}